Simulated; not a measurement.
{"formula": "MgCdGe2As4", "space_group": "I-4", "property": "surface energy and band edges", "of": {"face": "(1 1 0)", "terminations": ["As, with CdGe at 0.10 Å beneath it as cut", "As, with MgGe at 0.13 Å beneath it as cut"]}, "method": {"name": "r²SCAN+rVV10 on a slab, with HSE06 for the band edges that are marked so", "program": "dft", "known_error": "In our tests on ten faces, ionisation energies were on average 0.4 eV off in HSE06 and 0.8 in r²SCAN, and up to 1.1 and 1.7 too low (MgO), and seven faces' affinities 0.3 and 0.4 eV off on average, and up to 0.9 and 1.2; the surface energy is untested."}, "notes": ["The cut breaks 4.3 Ge–As (2.43 Å), 2.1 Cd–As (2.64 Å) and 2.1 Mg–As (2.60 Å) bonds per nm², for the two new faces together.", "The slab's two sides differ, so its energy and stress are their means, and any pair of numbers is in the order of the terminations.", "The slab is bare and stoichiometric. A learned potential (PET-OMat) chose its cut and starting positions, from which r²SCAN+rVV10 relaxed it, with its middle held. A reconstruction may have been missed."], "caution": "The crystal's structure or ground state is in some doubt; see the notes after the results.", "structure": {"cell": {"a": 5.949, "c": 11.142}, "sites": [["Mg", "2a", 0, 0, 0], ["Cd", "2c", 0, 0.5, 0.25], ["Ge", "2b", 0, 0, 0.5], ["Ge", "2d", 0, 0.5, 0.75], ["As", "8g", 0.2232, 0.2532, 0.6232]], "relaxed_in": "r²SCAN+rVV10", "starting_structure": "a calculated one from the Open Quantum Materials Database", "slab": {"atoms": 40, "thickness_A": 21.0, "surface_cell": {"a": 6.98, "b": 6.98, "gamma": 105.9}}}, "values": {"mean_surface_energy_J_per_m2": 0.75, "ionisation_energy_eV": [5.25, 5.09], "electron_affinity_eV": [4.47, 4.31], "ionisation_energy_hse06_eV": [5.37, 5.23], "electron_affinity_hse06_eV": [4.26, 4.12], "mean_tensile_surface_stress_averaged_over_directions_N_per_m": 0.8, "outer_atoms_move_out_from_slab_middle_A": [{"As": 0.34}, {"As": 0.36}]}, "ground_state": {"method": "r²SCAN+rVV10", "program": "dft", "energy_above_hull_meV_per_atom": 6, "magnetic_order": "none"}, "notes_on_the_results": {"notes": ["The remaining notes are on the crystal's structure and ground state.", "At its size, the gap in r²SCAN+rVV10 is typically 20 to 40% too narrow, by our tests, and can be under half the real one."]}, "run_times": {"this_property": ["The learned potential PET-OMat, first guess at the structure, which DFT may not use (8 atoms): 7 s on 4 vCPUs (Intel Xeon).", "The learned potential PET-OMat, screening and relaxations of candidate slabs, 3 runs (at most 128 atoms): from 66 s (1 face) to 5.9 min (14 faces) on 16 vCPUs (AMD EPYC), summing to 8.1 min.", "r²SCAN+rVV10 single point, 28 runs: from 11 s (16 atoms, 112 k-points) to 5.3 min (64 atoms, 40 k-points, cell with vacuum) on 16 vCPUs, summing to 44 min.", "r²SCAN+rVV10 single point, 6 runs: from 24 s (8 atoms, 200 k-points) to 3.3 min (48 atoms, 15 k-points, cell with vacuum) on 4 vCPUs (Intel Xeon), summing to 7.7 min.", "r²SCAN+rVV10 relaxation in a fixed cell (24 atoms, 16 k-points, cell with vacuum, 6 steps): 3.8 min on 4 vCPUs (Intel Xeon Platinum 8488C).", "r²SCAN+rVV10 relaxation in a fixed cell, 7 runs (cell with vacuum): from 46 s (40 atoms, 16 k-points, 6 steps) to 5.0 min (64 atoms, 12 k-points, 7 steps) on 16 vCPUs, summing to 20 min.", "r²SCAN+rVV10 single point with band energies, 4 runs (cell with vacuum): from 2.0 min (64 atoms, 15 k-points, bands at 17 k-points) to 18 min (64 atoms, 15 k-points, bands at 22 k-points) on 16 vCPUs, summing to 27 min.", "r²SCAN+rVV10 single point with band energies, 2 runs (8 atoms, bands at 1 k-point): 10 s (75 k-points) and 12 s (5×5×5 k-mesh) on 4 vCPUs (Intel Xeon).", "HSE06 single point with band energies (8 atoms, 75 k-points, bands at 2 k-points): 54 s on 16 vCPUs (AMD EPYC).", "HSE06 single point, 4 runs (cell with vacuum): from 90 s (48 atoms, 4 k-points) to 8.8 min (48 atoms, 6 k-points) on 16 vCPUs, summing to 19 min.", "Together these used 33 vCPU-hours.", "These runs were for 6 cuts of its faces together."]}}